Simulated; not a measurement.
{"material": "amorphous Ge₂₇Si₂₂Sb₁₂Se₃₉", "nominal_atomic_percent": {"Ge": 27.0, "Sb": 12.0, "Se": 39.0, "Si": 22.0}, "how_its_cells_were_made": "A learned potential (a NEP) cooled 6 melts of about 100 atoms (starting temperature 1200 K) at 0.7 K/ps, under 0.3 GPa, and another, PET-MAD, annealed them. VASP, in r²SCAN+rVV10 without spin, then relaxed each glass's atoms and volume at 0 K. The melts were cooled under a load, which was chosen to bring six trial glasses near their measured densities. So fast a quench leaves more disorder than a real glass has, and the composition may really crystallise or unmix.", "cell": "Number 6 of 6. One cell's values scatter about the glass's.", "atoms_in_the_cell": {"Ge": 27, "Sb": 12, "Se": 39, "Si": 22}, "structure": {"method": "A learned potential's quench, last relaxed in r²SCAN+rVV10 by our DFT code.", "cubic_cell_side_angstrom": 13.882, "positions_angstrom": {"Ge": [[8.41, 9.24, 8.37], [13.68, 12.43, 12.19], [2.6, 3.44, 10.04], [12.92, 12.9, 7.48], [6.13, 11.97, 0.07], [3.5, 8.79, 1.51], [12.2, 10.57, 8.0], [5.02, 11.56, 10.73], [2.96, 0.7, 13.8], [5.85, 11.89, 2.45], [3.95, 12.42, 12.88], [0.71, 11.5, 0.45], [3.52, 12.21, 2.98], [11.29, 6.29, 8.29], [2.75, 10.0, 3.53], [8.37, 3.47, 13.15], [2.72, 10.37, 13.63], [9.56, 5.67, 4.92], [12.49, 1.83, 10.38], [3.97, 13.37, 5.09], [9.57, 6.61, 0.18], [10.28, 4.25, 0.63], [0.06, 7.8, 2.45], [1.91, 6.98, 0.95], [6.65, 1.67, 13.03], [1.35, 2.43, 12.95], [7.36, 12.48, 10.69]], "Sb": [[6.72, 9.86, 3.92], [7.49, 0.86, 9.22], [12.87, 11.57, 2.51], [11.14, 11.94, 11.1], [4.99, 8.85, 10.87], [6.0, 7.85, 1.87], [5.42, 0.73, 7.13], [11.58, 7.62, 5.48], [6.45, 9.4, 13.32], [10.14, 12.56, 13.69], [0.28, 9.69, 4.37], [10.88, 0.08, 9.12]], "Se": [[2.79, 5.26, 3.93], [3.6, 1.12, 10.4], [11.62, 12.77, 5.29], [2.12, 9.25, 8.06], [9.03, 6.91, 2.66], [1.96, 12.57, 6.29], [5.41, 4.26, 10.71], [7.21, 3.98, 7.45], [5.18, 6.8, 8.12], [9.28, 3.5, 10.91], [12.36, 4.04, 13.33], [3.42, 3.57, 7.6], [11.98, 8.6, 1.28], [9.19, 1.7, 5.64], [0.96, 2.97, 1.53], [8.77, 0.47, 2.2], [8.84, 6.88, 9.27], [0.53, 5.75, 6.94], [5.04, 11.8, 8.26], [4.34, 4.32, 0.51], [8.05, 12.03, 6.47], [6.98, 3.64, 3.18], [0.43, 2.22, 8.79], [12.32, 5.89, 10.47], [10.82, 3.34, 2.82], [3.7, 1.83, 4.36], [0.24, 13.82, 3.07], [0.04, 2.76, 5.21], [13.01, 5.72, 3.3], [7.7, 7.22, 5.64], [1.25, 12.25, 10.24], [11.13, 3.86, 7.56], [7.41, 5.67, 13.39], [12.93, 9.18, 9.82], [8.87, 9.35, 12.38], [11.47, 0.91, 13.86], [9.46, 10.56, 3.26], [4.18, 9.41, 5.43], [1.44, 7.0, 12.46]], "Si": [[4.82, 2.02, 0.71], [8.88, 2.37, 3.46], [7.74, 13.36, 12.9], [9.97, 11.25, 5.5], [2.47, 8.94, 11.78], [10.41, 9.45, 6.93], [13.37, 3.7, 7.23], [5.68, 1.95, 10.82], [7.44, 0.2, 5.56], [0.68, 4.92, 4.78], [1.2, 9.98, 10.05], [2.39, 4.69, 1.67], [10.62, 8.48, 3.17], [7.34, 6.26, 7.62], [6.84, 13.85, 3.32], [3.29, 10.91, 7.05], [1.89, 13.26, 1.59], [5.22, 4.54, 8.43], [11.51, 3.89, 11.18], [5.51, 1.83, 2.94], [8.91, 10.61, 10.39], [13.33, 0.9, 12.46]]}}, "density": {"method": "The volume that VASP's r²SCAN+rVV10 gave after the learned potential's quench.", "known_error": "It was about 4% under the measured density in 32 chalcogenide glasses and films.", "g_per_cm3": 4.42}, "thermal_conductivity": {"method": "Calculated by the harmonic theory of Allen and Feldman, in r²SCAN+rVV10 without spin, by our plane-wave PAW DFT code. That relaxed the cell's atoms again at its volume, to 0.003 eV/Å, and found its force constants by perturbation theory, at 300 eV and Γ. They were interpolated to 4×4×4 wavevectors, with the long-ranged forces of the Born charges. A mode's diffusivity sums its couplings to the others by the heat flux, and we gave that sum's delta function a Gaussian's standard deviation of 0.48 meV, which is four spacings of the lower half of the modes. The modes have Bose–Einstein statistics, and the structure is frozen at every temperature. Anharmonicity, the long free paths of sound waves, any electrons' heat and a film's interfaces are left out.", "known_error": "It usually reads low, and it failed its check on changes. For about 35 chalcogenide glasses and films at room temperature, it gave a median of about 0.75 of the measured value, and 0.6 to 1.15 for eight in ten. Most bulk selenides read about 0.7, as did Ge₂Sb₂Te₅, the best-measured film, while one laboratory's films and two Te-rich glasses mostly read high. It followed the changes among bulk Ge–Ga–Se glasses, but among like tellurides it did worse than assuming none. Other temperatures are unchecked, and many such glasses soften or crystallise below 600 K.", "cautions": ["Some of these results are doubtful; see the notes after them."], "at_300_k_w_per_m_k": 0.191, "along_x_y_and_z_at_300_k_w_per_m_k": [0.193, 0.167, 0.213], "by_temperature_w_per_m_k": {"100 K": 0.169, "150 K": 0.181, "200 K": 0.187, "250 K": 0.189, "300 K": 0.191, "400 K": 0.193, "500 K": 0.194, "600 K": 0.194}, "notes_on_the_results": {"cautions": ["In this cell, some interpolated modes away from Γ are imaginary, and are left out.", "In this cell, halving or doubling the Gaussian changes the value at 100 K by 10%.", "It had an imaginary mode of 5.5 cm⁻¹ at Γ, and was pushed along that and relaxed again."]}}, "dielectric_response": {"method": "Perturbation theory in r²SCAN+rVV10 by our DFT code, on one shifted k-point, with the ions' part from the harmonic modes at Γ. One soft mode can dominate that part in a cell.", "known_error": "These weren't checked against measurements, and defect levels in a quenched cell's gap can inflate them. In 99 chalcogenide cells the electronic constant was a median 6% above that of a method in VASP, and the static one 9%. In this cell, the program warned that the k-points may be too few for this response.", "electronic_dielectric_constant": 11.8, "static_dielectric_constant": 18.5, "mean_born_charges_e": {"Ge": 0.8, "Sb": 0.87, "Se": -1.77, "Si": 1.68}}, "run_times": ["r²SCAN+rVV10 relaxation, perturbation theory with a field and Allen–Feldman sums in our DFT code (100 atoms): 1,949 s on 16 vCPUs (AMD EPYC)."]}